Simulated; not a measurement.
{"fragment": "PtCl(CO)", "formula": "PtCOCl", "face": "PtSi(011)", "about": "Part of a network of reactions for the thermal atomic layer deposition of PtSi on itself. The slab was cut from the crystal at rev-vdW-DF2's lattice (a = 5.657, b = 3.626, c = 5.967 Å), and is 8.2 Å thick, with its lowest 50% of atoms held and Si outermost. In rev-vdW-DF2 it had the lowest surface energy of 37 endings of 9 low-index faces that aren't polar, each in its smallest cell, at chemical potentials midway between those of the film's equilibria with its two neighbouring solids. In rev-vdW-DF2's tests of this slab with Cl, CO and an adatom, a finer k-mesh than the energies' moved an energy of adsorption by up to 0.02 eV (1.4%), and more held layers by 0.11 eV (9.7%), where the percentages are of those energies' mean size.", "method": "Plane-wave PAW DFT. rev-vdW-DF2 made the structures and vibrations, from starts that learned potentials proposed, and r²SCAN+rVV10, optB88-vdW and RPBE are single points on those structures. optB88-vdW is close kin to rev-vdW-DF2, so their agreement shows little, and RPBE has no dispersion, so it binds large fragments too weakly. A star marks what is adsorbed. Each fragment is alone in its cell on a clean face, where a film that grows is crowded and rough. Energies are electronic, with no zero-point energy unless they say so. The slab is Pt48Si48, with its lowest 48 atoms held, in a cell of 1.58 nm² by 25 Å, with a dipole correction. Its k-mesh is 2×2 shifted for structures and 2×2 shifted for energies, which are extrapolated from a Gaussian smearing of 0.2 eV. Each energy had a search for lower electronic states. rev-vdW-DF2's also tested for a magnet, and the other methods have spin only where it found one. Free molecules and solids were relaxed in rev-vdW-DF2 too, in cells and meshes of their own, and each method has one cutoff for them and the slab. Atoms count as bonded within 1.22 times the sum of their covalent radii plus 0.1 Å, and hollows of different stacking aren't told apart. Wavenumbers are with the slab held still, so by the reduced mass the stretch of a bond to one of its atoms is too low, by up to about half where that atom is much the lighter.", "search": "The learned potential PET-MAD relaxed 112 starts, which were made by docking it at random sites. It then tried 64 changes to the lowest. Another learned potential relaxed 144 more starts. DFT relaxed 4 of the proposed structures.", "known_errors": ["Against 9 binding energies of H, O and small molecules on Ru, Rh and Ir, derived from measurements, the mean absolute error was 0.33 eV (29% of the mean size) in rev-vdW-DF2, 0.49 (43%) in r²SCAN+rVV10, 0.33 (29%) in optB88-vdW and 0.29 (25%) in RPBE. In rev-vdW-DF2, all of them were too strong. RPBE's error is mostly that of NH₃ and two alkanes, which it binds too weakly or not at all. In rev-vdW-DF2, 7 differences between them of over 0.2 eV (0.61 on average) were 25% off, and 100% had the right sign. So rev-vdW-DF2 missed our pass mark (0.2 eV and 25%, with differences under 50% off and 85% right in sign). Trends between faces are barely tested. No measured case had a halogen, a precursor or a large ligand, or was on Mo or a compound.", "In all 26 whole reactions that were checked against tabulated enthalpies (of metal halides, carbonyls and RuO₄), all four methods put the way from the gaseous precursor to the film too far uphill, by a mean 1.6 to 1.9 eV a molecule (47% to 57% of the mean size). Their spread doesn't show this error, and how it's shared among the steps is unknown.", "A random 75 early fragments were searched again, about three times as hard and from another seed. In rev-vdW-DF2 that found a state over 0.1 eV lower (3% of a mean formation energy) in 6 of them, by at most 0.8 eV. The larger ones among them had had about 50 to 65 starts on PET-MAD, where later ones have 112."], "first_starts_that_became_something_else_on_PET-MAD": {"Pt(CO)* + Cl*": 48}, "formation_energy_eV": {"reaction": "Pt(solid) + CH4(g) + H2O(g) + HCl(g) → PtCl(CO)* + 3.5 H2(g)", "rev-vdW-DF2": 0.38, "r²SCAN+rVV10": 0.33, "optB88-vdW": 0.26, "RPBE": 0.59, "range": "0.33 eV, 85% of their mean size (0.12 eV without RPBE)", "signs": "agree"}, "in_rev-vdW-DF2": {"bonded": "Pt to 2 Pt and 2 Si; Cl to 1 Si", "bonds_to_the_slab_Å": {"Pt1–Si(s)": [2.27, 2.73], "Pt1–Pt(s)": [2.85, 3.02], "Cl4–Si(s)": [2.19]}, "own_bonds_Å": {"Pt1–C2": 1.87, "C2–O3": 1.15, "Pt1–Cl4": 2.59}, "bader_charge_e": -0.97, "bader_charges_e": {"Pt1": -0.29, "C2": 1.02, "O3": -1.08, "Cl4": -0.61}, "work_function_eV": {"clean": 5.07, "with_it": 5.01}, "d_band_centre_of_the_bonded_atoms_when_clean_eV": -3.4, "largest_move_of_a_slab_atom_Å": 0.2, "poses_and_their_eV_above_it_on_the_structures_mesh": [["Pt to 2 Pt and 2 Si; Cl to 1 Si", 0.0], ["Pt to 2 Pt and 2 Si; Cl to 1 Si", 0.02]], "structure_Å": "Pt1 0.00 0.00 1.51; C2 -0.21 1.01 3.07; O3 -0.35 1.69 3.98; Cl4 -0.46 -2.50 2.00; Pt(s) 1.04 -0.77 -1.04; Pt(s) -1.67 0.18 -0.99; Si(s) 0.32 1.50 -0.15; Si(s) -0.88 -2.02 -0.09"}, "run_times": ["a search for a fragment's poses with the learned potential PET-MAD (100 atoms): 597 s on 16 vCPUs (AMD EPYC).", "relaxations with a learned potential, and not DFT (100 atoms): 31 s on one shared H100.", "rev-vdW-DF2 relaxation of a slab, 5 runs (96 to 100 atoms): 43 to 764 s each on 16 vCPUs (AMD EPYC, Intel Xeon).", "rev-vdW-DF2 single point on a slab, with a search for lower electronic states, 3 runs (96 to 100 atoms): 25 to 561 s each on 16 vCPUs (AMD EPYC, Intel Xeon).", "r²SCAN+rVV10 single point on a slab, with a search for lower electronic states, 2 runs (96 to 100 atoms): 137 to 246 s each on 16 vCPUs (AMD EPYC).", "optB88-vdW single point on a slab, with a search for lower electronic states, 2 runs (96 to 100 atoms): 42 to 65 s each on 16 vCPUs (AMD EPYC).", "RPBE single point on a slab, with a search for lower electronic states, 2 runs (96 to 100 atoms): 25 to 69 s each on 16 vCPUs (AMD EPYC, Intel Xeon).", "rev-vdW-DF2 force constants of an adsorbate by finite differences in the DFT code (100 atoms): 667 s on 16 vCPUs (AMD EPYC)."]}